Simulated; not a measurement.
{"formula": "Rb3MgCd2F9", "space_group": "P-3m1", "property": "relaxed structure and formation energy", "method": {"name": "r²SCAN", "program": "dft", "known_error": "On oxides and halides in our tests, it missed measured formation enthalpies by 0.07 eV per atom and volumes by 1% on average. Its competing phases and elements may have used any of our builds. Put on one zero, their energies agreed within 0.13 meV per atom in nine of ten, but about one magnetic run in fifty ended in another state."}, "notes": ["A learned potential took the relaxation's first steps, and DFT finished it. No distortion of lower symmetry was looked for, except any that an order of spins or orbitals brings, so the crystal may be unstable against one.", "The hull is built from a list of measured and predicted phases of these elements, in the same method. Most of those were relaxed by a learned potential and then loosely by DFT, which in a few left the potential's cell as it was.", "A label such as Rb1 counts that element's sites, in the structure's order.", "The formation energy is relative to bcc Rb, hcp Mg, hcp Cd and F₂ molecules.", "Our list of phases has no other structure of this formula, so none was compared.", "The gap of a halide in r²SCAN is typically 25 to 35% too narrow, by our tests."], "values": {"formation_energy_eV_per_atom": -2.995, "energy_above_hull_meV_per_atom": 1, "cohesive_energy_eV_per_atom": 3.93, "band_gap_eV": 5.08, "gap_is_direct": false, "least_direct_gap_eV": 5.16, "density_g_per_cm3": 4.76, "volume_Å3_per_atom": 15.73, "magnetic_order": "none", "dimensions_of_bonding": 3, "is_polar": false, "nearest_neighbours_Å": {"Mg–F": 2.0, "Cd–F": 2.21, "Rb–F": 3.01}, "neighbours": {"Rb1": "12 F (6 at 3.03 and 6 at 3.05 Å) [RbF₁₂ cuboctahedron]", "Rb2": "12 F (3 at 3.01, 6 at 3.03 and 3 at 3.04 Å) [RbF₁₂ cuboctahedron]", "Mg": "6 F at 2.00 Å [MgF₆ octahedron]", "Cd": "6 F (3 at 2.21 and 3 at 2.22 Å) [CdF₆ octahedron, angles 86 to 93°]", "F1": "2 Cd at 2.21 Å (180° apart) and 4 Rb (2 at 3.01 and 2 at 3.03 Å)", "F2": "1 Mg at 2.00 Å, 1 Cd at 2.22 Å and 4 Rb (2 at 3.03, 1 at 3.04 and 1 at 3.05 Å)"}, "shortest_distances_of_other_pairs_Å": {"Rb–Cd": 3.63, "Rb–Mg": 3.72}, "lowest_mixture_of_other_formulas": [{"formula": "Rb2MgCdF6", "space_group": "Fm-3m", "share_of_atoms": 0.667, "formation_energy_eV_per_atom": -3.138, "structure_is_from": "Alexandria"}, {"formula": "RbCdF3", "space_group": "Pm-3m", "share_of_atoms": 0.333, "formation_energy_eV_per_atom": -2.712, "structure_is_from": "the Materials Project"}], "energy_above_that_mixture_meV_per_atom": 1}, "structure": {"cell": {"a": 6.053, "c": 7.436}, "sites": [["Rb", "1a", 0, 0, 0], ["Rb", "2d", "1/3", "2/3", 0.3301], ["Mg", "1b", 0, 0, 0.5], ["Cd", "2d", "1/3", "2/3", 0.8179], ["F", "3e", 0.5, 0, 0], ["F", "6i", 0.1564, 0.8436, 0.6537]], "relaxed_in": "r²SCAN", "before_relaxation": {"source": "a calculated one from the Alexandria database", "space_group": "P-3m1", "cell": {"a": 6.165, "c": 7.575}, "sites": [["Rb", "1a", 0, 0, 0], ["Rb", "2d", "1/3", "2/3", 0.3302], ["Mg", "1b", 0, 0, 0.5], ["Cd", "2d", "1/3", "2/3", 0.8181], ["F", "3e", 0.5, 0, 0], ["F", "6i", 0.1565, 0.8435, 0.6535]]}}, "notes_on_the_results": {"notes": ["Through its 6 F, Mg shares corners with 6 Cd. Through its 6 F, Cd shares corners with 3 Mg and 3 Cd (Cd–F–Cd 180°). That count leaves out Rb.", "The relaxed crystal is itself among the listed phases, one from Alexandria.", "No moments survive from a start with parallel spins.", "The band gap is indirect, from A to Γ. The least direct gap lies at Γ."]}, "run_times": {"relaxation_and_ground_state": ["The learned potential PET-MAD, first guess at the structure, which DFT may not use (15 atoms): 12 s on 4 vCPUs (Intel Xeon).", "r²SCAN single point, 2 runs (15 atoms): 7 s (144 k-points) and 8 s (36 k-points, spin-polarised) on 4 vCPUs (AMD EPYC).", "r²SCAN relaxation (15 atoms, 36 k-points, 4 steps): 12 s on 4 vCPUs (Intel Xeon).", "r²SCAN single point with band energies, 2 runs (15 atoms, 36 k-points): 6 s (bands at 38 k-points) and 9 s (bands at 7 k-points) on 4 vCPUs.", "Together these used 3.6 vCPU-minutes."]}}